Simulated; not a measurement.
{"formula": "AlSb", "space_group": "F-43m", "property": "relaxed structure and ground state", "method": {"name": "r²SCAN+D3", "program": "dft", "in_general": "The crystal is relaxed with density functional theory in a plane-wave PAW code, using r²SCAN+D3, with spin. That is r²SCAN, a meta-GGA functional, with the D3(BJ) correction for dispersion forces. DFT starts from a learned potential's guess (PET-MAD or PET-OMat) where that lies near the starting structure, and from the starting structure too where the guess goes far. A few collinear magnetic orders are tried wherever a moment survives, and the relaxation keeps the starting symmetry unless such an order lowers it. All this is at 0 K, for perfectly ordered crystals, without zero-point energy, spin–orbit coupling or a Hubbard U. D3 adds an attraction between pairs of atoms, whose strength goes by their elements and their numbers of neighbours. It is used with Becke–Johnson damping and without its three-body term. D4 has one, but its pair terms differ too, since they depend on charges and have other fitted numbers. In the binding between layers, chains or molecules, that difference outweighed the triples in about half of 38 crystals that we compared. For some elements the pairs' strength can change abruptly with the number of neighbours, which put steps of up to 75 meV per atom in the energies of their measured crystals as we scaled the cells. Such steps turned up with Cr, Mn, Fe, Co, Ni, Ge, Mo, Tc, Ru, Pd, In, Sn, W, Re, Tl and Pb, though seldom with some of them."}, "values": {"volume_Å3_per_atom": 29.06, "density_g_per_cm3": 4.25, "formation_energy_eV_per_atom": -0.231, "band_gap_eV": 1.48, "least_direct_gap_eV": 2.15, "magnetic_order": "none"}, "structure": {"cell": {"a": 6.149}, "sites": [["Al", "4a", 0, 0, 0], ["Sb", "4c", 0.25, 0.25, 0.25]], "relaxed_in": "r²SCAN+D3", "starting_structure": "a measured one from the Crystallography Open Database", "before_relaxation": {"space_group": "F-43m", "cell": {"a": 6.126}, "sites": [["Al", "4a", 0, 0, 0], ["Sb", "4c", 0.25, 0.25, 0.25]]}}, "measured": ["Measured at an unlisted temperature: a = 6.135 Å (Wyckoff, Crystal Structures, volume 1, 1963; COD 9008832). The relaxed volume is 0.7% larger.", "The calculation began from the structure of COD 1010152 (Owen and Preston, Proceedings of the Physical Society of London, 1923, doi:10.1088/1478-7814/36/1/339)."], "notes_on_the_results": {"notes": ["Relaxed AlSb: space group F-43m, 2 atoms in the primitive cell, 29.06 Å³ per atom, 4.25 g/cm³", "Neighbours: Al has 4 Sb at 2.66 Å [tetrahedron]. Sb has 4 Al at 2.66 Å [tetrahedron].", "Formation energy: −0.231 eV per atom, from fcc Al (space group Fm-3m) and rhombohedral Sb (space group R-3m).", "Magnetism: no moments survive from a start with parallel spins.", "Band gap (r²SCAN+D3): 1.48 eV, indirect, from Γ to a point near k = (0.89, 0, 0). The least direct gap is 2.15 eV, at Γ. Here k is in the reciprocal axes of the conventional cell."]}, "run_times": {"this_calculation": ["r²SCAN+D3 single point, 2 runs (2 atoms): 2 s (9×9×9 k-mesh) and 3 s (6×6×6 k-mesh, spin-polarised) on 4 vCPUs (Intel Xeon).", "r²SCAN+D3 relaxation (2 atoms, 6×6×6 k-mesh, 4 steps): 4 s on 4 vCPUs (Intel Xeon).", "r²SCAN+D3 single point with band energies, 2 runs (2 atoms, 6×6×6 k-mesh): 1 s (bands at 19 k-points) and 2 s (bands at 46 k-points) on 4 vCPUs (Intel Xeon).", "s-dftd3, D3 dispersion energies at several volumes (2 atoms): 1 s on 4 vCPUs (AMD EPYC).", "Together these used 52 vCPU-seconds."]}}